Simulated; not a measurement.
{"formula": "CsYCdSe3", "space_group": "Cmcm", "property": "an insulator's optical gap, which is its quasiparticle gap less the exciton's binding", "method": {"name": "G₀W₀ with the Wannier–Mott model, starting from the crystal as relaxed in r²SCAN+rVV10", "program": "dft", "as_run": ["Optical gap by G₀W₀, with the Wannier–Mott model in place of the Bethe–Salpeter equation, in the DFT code, from r²SCAN's states on its structure from r²SCAN+rVV10. Spin–orbit coupling, phonons and the ions' screening are left out."], "by_quantity": ["optical gap: G₀W₀ and the Wannier–Mott model, for the lowest exciton, which may be dark or indirect; with the binding by the Wannier–Mott model"], "in_general": "The lowest singlet exciton's binding energy is taken off G₀W₀'s gap from r²SCAN, which copper can make 1 eV too low. Spin–orbit coupling, phonons and the ions' screening are left out. The result missed 45 measured optical gaps above 3 eV by 0.4 eV on average, against HSE06's 0.8. It was 0.3 eV too high in d⁰ and f⁰ oxides under 5 eV, probably partly because our basis is incomplete, and averaged 0.3 too low above 5 eV. The DFT code calculates the quasiparticle levels and solves the equation. Our own scripts extrapolate both in k-points and basis, subtract the binding from the gap, and use the Wannier–Mott formula for an exciton that is too wide.", "caveats": ["No parameter was fitted to measurement, but r²SCAN is G₀W₀'s usual start here because it came nearest to measured gaps in tests, which may have included this crystal."]}, "notes": ["Optical gap by G₀W₀, with the Wannier–Mott model in place of the Bethe–Salpeter equation, in the DFT code, from r²SCAN's states on its structure from r²SCAN+rVV10. Spin–orbit coupling, phonons and the ions' screening are left out."], "caution": "Some of these results are doubtful; see the notes after them.", "values": {"optical_gap_by_G₀W₀_and_the_Wannier–Mott_model_in_eV": "3.63 (with the binding by the Wannier–Mott model)", "energy_of_the_lowest_direct_exciton_by_G₀W₀_and_the_Wannier–Mott_model_in_eV": 3.63, "excess_of_the_least_direct_gap_over_the_band_gap_by_G₀W₀_before_the_exciton_in_eV": 0, "binding_energy_of_the_exciton_that_the_optical_gap_counts_in_eV": "0.11 (by the Wannier–Mott model)", "band_gap_by_G₀W₀_before_the_exciton_in_eV": 3.74, "is_found_to_have_a_dark_or_weak_lowest_exciton_with_no_bright_line_within_0.4_eV_(counted_as_no_if_its_brightness_isn't_calculated)": false}, "structure": {"cell": {"a": 4.247, "b": 15.82, "c": 11.094}, "sites": [["Cs", "4c", 0, 0.2571, 0.25], ["Y", "4a", 0, 0, 0], ["Cd", "4c", 0, 0.5431, 0.25], ["Se", "4c", 0, 0.9407, 0.25], ["Se", "8f", 0, 0.379, 0.5444]], "relaxed_in": "r²SCAN+rVV10", "starting_structure": "a measured one from the Crystallography Open Database"}, "notes_on_the_results": {"notes": ["Band gap by G₀W₀: 3.74 eV, direct, at Γ. In r²SCAN+rVV10 the conduction-band bottom lies elsewhere, at the zone-boundary point k = (0, 1, 0). G₀W₀ puts the band there 0.14 eV above its own bottom. Here k is in the reciprocal axes of the conventional cell.", "The exciton is too wide for the equation's k-meshes, so its binding there isn't settled. The Wannier–Mott model stands in, with r²SCAN's masses and an electronic permittivity of 5.09 by perturbation theory. It gives a binding energy of 0.11 eV. The exciton's brightness isn't calculated.", "Optical gap: 3.63 eV, with a numerical error of about 0.08 eV."], "on_the_method": {"caveats": ["The exciton is too wide for the equation's k-meshes, so its binding there isn't settled. The Wannier–Mott model stands in, with r²SCAN's masses and an electronic permittivity of 5.09 by perturbation theory. It gives a binding energy of 0.11 eV."], "uncertainty_of_the_calculation": {"optical gap": "0.08 eV"}}}, "run_times": {"this_calculation": ["G₀W₀@r²SCAN quasiparticle energies with their ground state, 3 runs (12 atoms): from 46 s (4 k-points, 934 bands, 100 eV screening cutoff) to 98 s (4 k-points, 998 bands, 105 eV screening cutoff) on 4 vCPUs (AMD EPYC), summing to 4.0 min.", "G₀W₀@r²SCAN quasiparticle energies with their ground state, 2 runs (12 atoms): 42 s (4 k-points, 1,882 bands, 165 eV screening cutoff) and 50 s (20 k-points, 934 bands, 100 eV screening cutoff) on 16 vCPUs (AMD EPYC).", "G₀W₀@r²SCAN quasiparticle energies with their ground state (12 atoms, 4 k-points, 3,636 bands, 260 eV screening cutoff): 2.4 min on 60 vCPUs (AMD EPYC).", "r²SCAN+rVV10 single point with band energies (12 atoms, 24 k-points, bands at 8 k-points): 13 s on 4 vCPUs (AMD EPYC).", "r²SCAN single point, 2 runs (12 atoms): 15 s (24 k-points) and 19 s (120 k-points) on 4 vCPUs (AMD EPYC).", "r²SCAN single point with band energies, 2 runs (12 atoms): 8 s (120 k-points, bands at 53 k-points) and 9 s (24 k-points, bands at 49 k-points) on 16 vCPUs.", "r²SCAN single point with band energies, 2 runs (12 atoms): 12 s (24 k-points, bands at 8 k-points) and 13 s (120 k-points, bands at 15 k-points) on 4 vCPUs (AMD EPYC).", "r²SCAN DFPT permittivity and Born charges with their ground state (12 atoms, 81 k-points, 768-point k-mesh for the field's response in a reduced basis): 7.3 min on 16 vCPUs (AMD EPYC).", "BSE@r²SCAN singlet and triplet excitons with their ground state and RPA screening, 4 runs (12 atoms, 10 valence and 7 conduction bands, 299 empty bands in the screening, 50 eV screening cutoff): from 35 s (20 k-points) to 12 min (81 k-points) on 16 vCPUs (AMD EPYC), summing to 22 min.", "Together these used 11 vCPU-hours."]}}